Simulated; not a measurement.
{"material": "Mo₀.₇₅W₀.₂₅S₂ on MoTeSe", "family": "stacked monolayers of transition-metal dichalcogenides", "design": {"first": "MoTeSe", "second": "Mo0.75W0.25S2"}, "what": "The band offsets of one monolayer on another. The barrier for an electron is the second sheet's conduction edge less the first's, and for a hole the first's valence edge less the second's. Where a sheet's two faces are of different elements, the one named last faces the other sheet. A polar sheet's free structure may be given either way up. No sheet's stability was tested. Structures are Cartesian, in Å.", "method": "Each free sheet is relaxed in r²SCAN+rVV10 within its structure type, after a rough relaxation in PBEsol. Its band edges against the vacuum are HSE06's, with r²SCAN's shift by spin–orbit coupling. A slightly strained common cell, relaxed in r²SCAN+rVV10, adds the dipole that joining makes. It stands for a twisted or incommensurate stack, on which the spacing and binding depend. The sheets' mixing of states and screening of each other are left out, as are excitons, and an alloy is one ordered cell. All is in VASP, without spin polarisation.", "check_against_measurements": {"summary": "Five measured barriers for electrons, all between dichalcogenides of Mo, W or Pt, were missed by 0.07 eV on average, and the difference between two that share a sheet by 0.13 eV, against 0.29 for predicting no change. Three are differences of excitons' energies that neglect their binding, so are probably too small (Baranowski 2017, Catanzaro 2023, Zhao 2024), one is converted from a valence offset (Li 2021, with Goryca 2019's gaps), and the only one from tunnelling spectra was missed by 0.26 eV (Zhang 2025). No polar sheet, no sheet of Zr, Hf or Pd, and no gap or binding energy was checked.", "properties": {"barrier for electrons": {"bar": "missed, with only five measured junctions and four independent changes, where it asks for six of each (their error in a change was 0.13 eV, against 0.29 for predicting none)", "least_change_taken_as_resolved": "0.3 eV"}}, "failed": {"barrier for holes": "an error in a change of 1.12 eV, against a bar of 0.35 and 1.07 for predicting no change, mostly through three doubtful measurements among nine"}}, "caution": "Some of these results are doubtful; see the notes after them.", "first": {"name": "MoTeSe", "formula": "MoTeSe", "structure_type": "trigonal prisms, like MoS₂", "edges_against_the_facing_vacuum_eV": {"r2SCAN": {"valence": -5.721, "conduction": -4.343}, "HSE06": {"valence": -5.924, "conduction": -4.208}, "HSE06_with_spin_orbit_shift": {"valence": -5.808, "conduction": -4.215}}, "edges_in_this_cell's_zone": ["K", "K"], "gap_eV": 1.592, "least_direct_gap_eV": 1.592, "vacuum_rise_from_far_to_facing_side_eV": 0.82, "before_relaxing": {"symbols": ["Se", "Mo", "Te"], "cell": [[3.3536, 0.0, 0.0], [-1.6768, 2.904303, 0.0], [0.0, 0.0, 17.613473]], "positions": [[-0.0, 1.936202, 7.0], [0.0, 0.0, 8.674731], [-0.0, 1.936202, 10.613473]]}, "relaxed": {"symbols": ["Se", "Mo", "Te"], "cell": [[3.423682, 0.0, 0.0], [-1.711841, 2.964995, 0.0], [0.0, 0.0, 17.458476]], "positions": [[-0.0, 1.976664, 7.0], [-0.0, 0.0, 8.606471], [-0.0, 1.976664, 10.458476]]}}, "second": {"name": "Mo0.75W0.25S2", "formula": "Mo3WS8", "structure_type": "trigonal prisms, with the metals ordered in a 2×2 cell", "edges_against_the_facing_vacuum_eV": {"r2SCAN": {"valence": -6.063, "conduction": -4.268}, "HSE06": {"valence": -6.303, "conduction": -4.122}, "HSE06_with_spin_orbit_shift": {"valence": -6.196, "conduction": -4.132}}, "edges_in_this_cell's_zone": ["K", "K"], "gap_eV": 2.064, "least_direct_gap_eV": 2.064, "vacuum_rise_from_far_to_facing_side_eV": 0.0, "before_relaxing": {"symbols": ["S", "Mo", "S", "S", "Mo", "S", "S", "Mo", "S", "S", "W", "S"], "cell": [[6.3142, 0.0, 0.0], [-3.1571, 5.468258, 0.0], [0.0, 0.0, 17.153204]], "positions": [[-0.0, 1.822753, 7.0], [0.0, 0.0, 8.576602], [-0.0, 1.822753, 10.153204], [-1.57855, 4.556881, 7.0], [-1.57855, 2.734129, 8.576602], [-1.57855, 4.556881, 10.153204], [3.1571, 1.822753, 7.0], [3.1571, 0.0, 8.576602], [3.1571, 1.822753, 10.153204], [1.57855, 4.556881, 7.0], [1.57855, 2.734129, 8.576602], [1.57855, 4.556881, 10.153204]]}, "relaxed": {"symbols": ["S", "Mo", "S", "S", "Mo", "S", "S", "Mo", "S", "S", "W", "S"], "cell": [[6.349669, 0.0, 0.0], [-3.174834, 5.498974, 0.0], [0.0, 0.0, 17.115936]], "positions": [[0.002438, 1.834399, 7.001207], [-3.170105, 5.496244, 8.557968], [0.002438, 1.834399, 10.114729], [-1.587417, 4.582479, 7.0], [-1.587417, 2.754948, 8.557968], [-1.587417, 4.582479, 10.115936], [3.172396, 1.834399, 7.001207], [-0.00473, 5.496244, 8.557968], [3.172396, 1.834399, 10.114729], [1.587417, 4.579663, 7.001207], [1.587417, 2.749487, 8.557968], [1.587417, 4.579663, 10.114729]]}}, "alignment": "type I, with both carriers lowest in MoTeSe", "barriers_from_first_into_second_eV": {"electron": 0.08, "hole": 0.392}, "stack": {"principal_strains": [[0.0145, 0.0145], [-0.0139, -0.0139]], "spacing_A": 3.442, "rigid_binding_meV_per_A2": 17.6, "rise_of_second_sheet_by_the_dipole_eV": -0.004, "before_relaxing": {"symbols": ["Se", "Mo", "Te", "Se", "Mo", "Te", "Se", "Mo", "Te", "Se", "Mo", "Te", "Se", "Mo", "Te", "Se", "Mo", "Te", "Se", "Mo", "Te", "Se", "Mo", "Te", "Se", "Mo", "Te", "Se", "Mo", "Te", "Se", "Mo", "Te", "Se", "Mo", "Te", "Se", "Mo", "Te", "S", "Mo", "S", "S", "Mo", "S", "S", "Mo", "S", "S", "W", "S", "S", "Mo", "S", "S", "Mo", "S", "S", "Mo", "S", "S", "W", "S", "S", "Mo", "S", "S", "Mo", "S", "S", "Mo", "S", "S", "W", "S", "S", "Mo", "S", "S", "Mo", "S", "S", "Mo", "S", "S", "W", "S"], "cell": [[12.523057, 0.0, 0.0], [-6.261527, 10.845286, 0.0], [0.0, 0.0, 23.913412]], "positions": [[-1.444966, 8.620611, 10.458476], [-2.889935, 10.011033, 8.852005], [-1.444966, 8.620611, 7.0], [1.926626, 7.786359, 10.458476], [0.481657, 9.17678, 8.852005], [1.926626, 7.786359, 7.0], [5.298218, 6.952106, 10.458476], [3.853249, 8.342528, 8.852005], [5.298218, 6.952106, 7.0], [8.66981, 6.117853, 10.458476], [7.224841, 7.508275, 8.852005], [8.66981, 6.117853, 7.0], [-0.481655, 5.2836, 10.458476], [-1.926623, 6.674022, 8.852005], [-0.481655, 5.2836, 7.0], [2.889937, 4.449348, 10.458476], [1.444969, 5.839769, 8.852005], [2.889937, 4.449348, 7.0], [6.261529, 3.615095, 10.458476], [4.816561, 5.005517, 8.852005], [6.261529, 3.615095, 7.0], [9.633121, 2.780842, 10.458476], [8.188153, 4.171264, 8.852005], [9.633121, 2.780842, 7.0], [0.481657, 1.946589, 10.458476], [-0.963312, 3.337011, 8.852005], [0.481657, 1.946589, 7.0], [3.853249, 1.112337, 10.458476], [2.40828, 2.502758, 8.852005], [3.853249, 1.112337, 7.0], [7.224841, 0.278084, 10.458476], [5.779872, 1.668506, 8.852005], [7.224841, 0.278084, 7.0], [4.334906, 10.289117, 10.458476], [9.151465, 0.834253, 8.852005], [4.334906, 10.289117, 7.0], [-4.816559, 9.454864, 10.458476], [0.0, 0.0, 8.852005], [-4.816559, 9.454864, 7.0], [-1.255381, 4.686093, 16.912205], [3.436102, 5.58995, 15.355444], [-1.255381, 4.686093, 13.798683], [1.875383, 4.688869, 16.913412], [0.314664, 5.58995, 15.355444], [1.875383, 4.688869, 13.797476], [9.704697, 1.978936, 16.912205], [1.875383, 2.886707, 15.355444], [9.704697, 1.978936, 13.798683], [0.307596, 1.978936, 16.912205], [-1.255381, 2.881322, 15.355444], [0.307596, 1.978936, 13.798683], [5.006147, 4.686093, 16.912205], [9.69763, 5.58995, 15.355444], [5.006147, 4.686093, 13.798683], [8.136912, 4.688869, 16.913412], [6.576193, 5.58995, 15.355444], [8.136912, 4.688869, 13.797476], [3.443169, 1.978936, 16.912205], [8.136912, 2.886707, 15.355444], [3.443169, 1.978936, 13.798683], [6.569125, 1.978936, 16.912205], [5.006147, 2.881322, 15.355444], [6.569125, 1.978936, 13.798683], [-4.386145, 10.108736, 16.912205], [0.305338, 11.012593, 15.355444], [-4.386145, 10.108736, 13.798683], [-1.25538, 10.111512, 16.913412], [-2.816099, 11.012593, 15.355444], [-1.25538, 10.111512, 13.797476], [6.573934, 7.401579, 16.912205], [-1.25538, 8.30935, 15.355444], [6.573934, 7.401579, 13.798683], [-2.823167, 7.401579, 16.912205], [-4.386145, 8.303965, 15.355444], [-2.823167, 7.401579, 13.798683], [1.875383, 10.108736, 16.912205], [6.566867, 11.012593, 15.355444], [1.875383, 10.108736, 13.798683], [5.006148, 10.111512, 16.913412], [3.445429, 11.012593, 15.355444], [5.006148, 10.111512, 13.797476], [0.312405, 7.401579, 16.912205], [5.006148, 8.30935, 15.355444], [0.312405, 7.401579, 13.798683], [3.438361, 7.401579, 16.912205], [1.875383, 8.303965, 15.355444], [3.438361, 7.401579, 13.798683]]}, "relaxed": {"symbols": ["Se", "Mo", "Te", "Se", "Mo", "Te", "Se", "Mo", "Te", "Se", "Mo", "Te", "Se", "Mo", "Te", "Se", "Mo", "Te", "Se", "Mo", "Te", "Se", "Mo", "Te", "Se", "Mo", "Te", "Se", "Mo", "Te", "Se", "Mo", "Te", "Se", "Mo", "Te", "Se", "Mo", "Te", "S", "Mo", "S", "S", "Mo", "S", "S", "Mo", "S", "S", "W", "S", "S", "Mo", "S", "S", "Mo", "S", "S", "Mo", "S", "S", "W", "S", "S", "Mo", "S", "S", "Mo", "S", "S", "Mo", "S", "S", "W", "S", "S", "Mo", "S", "S", "Mo", "S", "S", "Mo", "S", "S", "W", "S"], "cell": [[12.523057, 0.0, 0.0], [-6.261527, 10.845286, 0.0], [0.0, 0.0, 24.015639]], "positions": [[-1.445159, 8.618443, 10.429369], [-2.889771, 10.009508, 8.83473], [-1.444851, 8.620404, 7.001616], [1.926758, 7.787821, 10.429195], [0.481378, 9.176784, 8.836154], [1.926446, 7.786215, 7.001539], [5.296396, 6.950067, 10.42818], [3.852422, 8.34161, 8.834421], [5.298139, 6.951916, 7.000993], [8.668549, 6.118041, 10.428333], [7.223763, 7.506623, 8.83357], [8.66992, 6.117813, 7.000817], [-0.47681, 5.286171, 10.424853], [-1.926734, 6.674241, 8.835297], [-0.481471, 5.28372, 7.001086], [2.895798, 4.448104, 10.425447], [1.446553, 5.840109, 8.834922], [2.89003, 4.449188, 7.000651], [6.262297, 3.615922, 10.428743], [4.817567, 5.005, 8.833607], [6.261608, 3.614956, 7.00076], [9.631411, 2.786812, 10.423305], [8.187331, 4.172625, 8.833637], [9.633097, 2.780856, 7.000789], [0.483843, 1.945925, 10.416814], [-0.96318, 3.3384, 8.833304], [0.48175, 1.946314, 7.0], [3.855858, 1.107975, 10.425131], [2.410379, 2.502252, 8.833296], [3.853324, 1.112108, 7.00105], [7.222295, 0.280322, 10.427943], [5.780594, 1.668802, 8.834387], [7.224787, 0.277927, 7.001085], [4.329395, 10.290627, 10.421608], [9.14994, 0.835442, 8.834024], [4.334837, 10.289151, 7.000445], [-4.820084, 9.448976, 10.422583], [-0.000842, -0.001196, 8.83292], [-4.816759, 9.454735, 7.000467], [-1.256251, 4.6881, 17.012906], [3.435842, 5.590466, 15.439005], [-1.259688, 4.68402, 13.870493], [1.875286, 4.690178, 17.013896], [0.312046, 5.590797, 15.440911], [1.869649, 4.690266, 13.868076], [9.70264, 1.977852, 17.014284], [1.874734, 2.887889, 15.444082], [9.705067, 1.972331, 13.872658], [0.308427, 1.978608, 17.015639], [-1.257208, 2.880569, 15.444682], [0.306731, 1.978796, 13.879407], [5.00621, 4.687809, 17.010933], [-2.826457, 5.590234, 15.43965], [5.004506, 4.688372, 13.864038], [8.136505, 4.689146, 17.012491], [6.575899, 5.590209, 15.438094], [8.136613, 4.686385, 13.86274], [3.44276, 1.97908, 17.013573], [8.136441, 2.885181, 15.43992], [3.440174, 1.983315, 13.87052], [6.569963, 1.978167, 17.011669], [5.006109, 2.882432, 15.439503], [6.569475, 1.977468, 13.864519], [-4.385133, 10.10989, 17.013567], [6.568107, 0.167358, 15.439072], [-4.382879, 10.114367, 13.873195], [-1.254707, 10.111896, 17.012724], [3.446454, 0.169563, 15.441823], [-1.25433, 10.114272, 13.863037], [6.57333, 7.400657, 17.012032], [-1.25535, 8.309591, 15.438941], [6.577372, 7.402886, 13.865509], [-2.822017, 7.400946, 17.011768], [-4.385156, 8.304535, 15.440628], [-2.82187, 7.402553, 13.864464], [1.875059, 10.109457, 17.011642], [0.30703, 0.167477, 15.445525], [1.877762, 10.106844, 13.866038], [5.006299, 10.110897, 17.015164], [9.707313, 0.165424, 15.442772], [5.011456, 10.110413, 13.873133], [0.311049, 7.401468, 17.011638], [5.007475, 8.307575, 15.440937], [0.310257, 7.401065, 13.863634], [3.439233, 7.400523, 17.011799], [1.875232, 8.302764, 15.439239], [3.439901, 7.401202, 13.86481]]}}, "notes_on_the_results": {"warnings": ["One barrier is too near zero for this method to settle the type of alignment."]}, "run_times": ["r²SCAN+rVV10 relaxation of a free sheet in VASP, on 9×9 k-points (3 atoms): 276 s on 16 vCPUs (Intel Xeon).", "r²SCAN and HSE06 bands of a free sheet in VASP, on 18×18 k-points (3 atoms): 312 s on 16 vCPUs (Intel Xeon).", "r²SCAN bands of a free sheet with spin–orbit coupling in VASP, on 36×36 k-points (3 atoms): 416 s on 16 vCPUs (Intel Xeon).", "r²SCAN+rVV10 relaxation of a free sheet in VASP, on 5×5 k-points (12 atoms): 1,232 s on 16 vCPUs (AMD EPYC).", "r²SCAN and HSE06 bands of a free sheet in VASP, on 6×6 k-points (12 atoms): 206 s on 60 vCPUs (Intel Xeon).", "r²SCAN bands of a free sheet with spin–orbit coupling in VASP, on 6×6 k-points (12 atoms): 203 s on 60 vCPUs (Intel Xeon).", "r²SCAN+rVV10 search for the stack's spacing in VASP, on 2×2 k-points (87 atoms): 2,241 s on 60 vCPUs (Intel Xeon).", "r²SCAN+rVV10 relaxation of the stack in VASP, on 2×2 k-points (87 atoms): 3,119 s on 60 vCPUs (Intel Xeon).", "r²SCAN+rVV10 energy and dipole of the stack in VASP, on 2×2 k-points (87 atoms): 1,144 s on 60 vCPUs (AMD EPYC).", "r²SCAN+rVV10 energy and dipole of the stack's lower sheet in VASP, on 2×2 k-points (39 atoms): 969 s on 60 vCPUs (AMD EPYC).", "r²SCAN+rVV10 energy and dipole of the stack's upper sheet in VASP, on 2×2 k-points (48 atoms): 770 s on 60 vCPUs (Intel Xeon)."]}